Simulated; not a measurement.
{"formula": "BiCuO2", "space_group": "C2/m", "property": "surface energy and band edges", "of": {"face": "(0 1 0)", "termination": "BiCuO2, with BiCuO2 at 1.80 Å beneath it as cut"}, "method": {"name": "r²SCAN on a slab, with HSE06 for the band edges that are marked so", "program": "dft", "known_error": "In our tests on ten faces, ionisation energies were on average 0.4 eV off in HSE06 and 0.8 in r²SCAN, and up to 1.1 and 1.7 too low (MgO), and seven faces' affinities 0.3 and 0.4 eV off on average, and up to 0.9 and 1.2; the surface energy is untested."}, "notes": ["The band edges are the crystal's own, and leave out the face's states in the gap.", "The cut breaks 10.5 Bi–O (2.26 to 2.46 Å) bonds per nm², for the two new faces together.", "The slab is bare and stoichiometric. A learned potential (PET-OMat) chose its cut and starting positions, from which r²SCAN relaxed it, with its middle held. A reconstruction may have been missed.", "The remaining notes are on the crystal's structure and ground state.", "r²SCAN binds monovalent Cu in oxides too weakly against divalent Cu and the metal, by about 0.1 eV for each Cu atom in our test against measurement. So it makes Cu₂O unstable against CuO and Cu, though the real one is stable.", "r²SCAN puts Cu's and Ag's filled d levels too high, so such a compound's gap is typically 0.8 to 1.5 eV too narrow, and can close.", "With spin–orbit coupling a gap in r²SCAN is usually too narrow, so it needn't be nearer the real one than the gap without."], "caution": "Some of these results are doubtful; see the notes after them.", "values": {"surface_energy_J_per_m2": 0.38, "ionisation_energy_eV": 4.72, "electron_affinity_eV": 3.57, "ionisation_energy_hse06_eV": 5.36, "electron_affinity_hse06_eV": 3.3, "gap_at_face_eV": 0.87, "filled_surface_states_above_valence_top_eV": 0.29, "tensile_surface_stress_averaged_over_directions_N_per_m": 0.7, "outer_atoms_move_out_from_slab_middle_A": {"O": {"least": -0.65, "greatest": -0.02}, "Bi": -0.13, "Cu": {"least": -0.73, "greatest": -0.05}}}, "structure": {"cell": {"a": 11.408, "b": 3.594, "c": 6.799, "beta": 99.35}, "sites": [["Bi", "4i", 0.2442, 0, 0.7363], ["Cu", "2a", 0, 0, 0], ["Cu", "2d", 0, 0.5, 0.5], ["O", "4i", 0.1515, 0, 0.1294], ["O", "4i", 0.3415, 0, 0.4897]], "relaxed_in": "r²SCAN", "starting_structure": "a calculated one from the Alexandria database", "slab": {"atoms": 72, "thickness_A": 16.2, "surface_cell": {"a": 6.8, "b": 11.41, "gamma": 80.6}}}, "ground_state": {"method": "r²SCAN", "program": "dft", "energy_above_hull_meV_per_atom": 100, "magnetic_order": "none"}, "notes_on_the_results": {"notes": ["Relaxing moves O atoms by up to 1.1 Å, so the values are of a face that has rearranged, and may no longer end as it was cut.", "The surface stress isn't converged with thickness: a thinner slab gives 1.1 N/m.", "The values leave out spin–orbit coupling, which takes the crystal's gap from 1.16 to 0.97 eV, and can move both band edges.", "The remaining notes are on the crystal's structure and ground state.", "Another structure of this formula, one from the Materials Project in space group P2_1/m, lies 51 meV per atom below the crystal."]}, "run_times": {"this_property": ["The learned potential PET-OMat, first guess at the structure, which DFT may not use (8 atoms): 10 s on 4 vCPUs (AMD EPYC).", "The learned potential PET-OMat, screening and relaxations of candidate slabs, 3 runs (at most 128 atoms): from 90 s (1 face) to 6.1 min (14 faces) on 16 vCPUs, summing to 9.1 min.", "r²SCAN relaxation in a fixed cell, 6 runs (cell with vacuum): from 31 s (32 atoms, 9 k-points, 6 steps) to 96 s (48 atoms, 9 k-points, 14 steps) on 16 vCPUs (Intel Xeon), summing to 5.5 min.", "r²SCAN single point, 5 runs (cell with vacuum): from 17 s (32 atoms, 12 k-points) to 51 s (48 atoms, 12 k-points) on 16 vCPUs (Intel Xeon), summing to 2.3 min.", "r²SCAN single point, 6 runs: from 16 s (8 atoms, 96 k-points) to 62 s (32 atoms, 12 k-points, cell with vacuum) on 4 vCPUs (Intel Xeon), summing to 3.8 min.", "r²SCAN single point with band energies, 3 runs (cell with vacuum): from 47 s (48 atoms, 12 k-points, bands at 23 k-points) to 99 s (48 atoms, 12 k-points, bands at 29 k-points) on 16 vCPUs (Intel Xeon), summing to 3.5 min.", "r²SCAN single point with band energies, 2 runs (8 atoms, bands at 1 k-point): 12 s (60 k-points) and 16 s (128 k-points) on 4 vCPUs (Intel Xeon).", "HSE06 single point with band energies (8 atoms, 128 k-points, bands at 2 k-points): 20 s on 16 vCPUs (AMD EPYC).", "HSE06 single point, 2 runs (cell with vacuum): 95 s (32 atoms, 6 k-points) and 2.2 min (48 atoms, 4 k-points) on 16 vCPUs (Intel Xeon).", "Together these used 6.8 vCPU-hours.", "These runs were for 3 cuts of its faces together."]}}